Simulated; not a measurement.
{"series": "Ions by the loss of H from MH2(iPr), in the gas", "what_changes": "the central atom, M", "about": "These values are gathered from the members' own records, and the series may have further members that aren't given here. A pair of members is compared in the methods that have both. The methods disagree on it if two put it in opposite orders, each by more than any stated margin, and it's otherwise too close to tell if one is within that margin. Signs are counted likewise. A percentage is null where the mean size is within the margin. Agreement between methods doesn't show that they're right.", "quantities": [{"quantity": "the threshold at 0 K of dissociative attachment, with the electron on what is lost, in eV", "methods_and_checks": ["A threshold is the least energy that an electron has to bring for the parts at rest, with no barrier or resonance calculated, and a negative one means that the step gives out energy. Single points in PySCF, in a triple-zeta basis with diffuse functions (quadruple zeta for CCSD(T)), on ωB97X-D3(BJ) structures, with a shared spin–orbit shift and, unless the value is vertical, zero-point energy. A member may never have been made. Each ion has the lowest form that any start reached. Other isomers weren't searched for, and may lie lower. Thresholds of attachment aren't checked against measurements."], "members": [{"member": "e⁻ + BH2(iPr) → BH(iPr) + H⁻", "ωB97M-V": 3.72, "PBE0-D3(BJ)": 3.68, "r²SCAN-D4": 3.56, "B2GP-PLYP-D3(BJ)": 3.85, "CCSD(T)": 3.72}, {"member": "e⁻ + AlH2(iPr) → AlH(iPr) + H⁻", "ωB97M-V": 2.86, "PBE0-D3(BJ)": 2.76, "r²SCAN-D4": 2.71, "B2GP-PLYP-D3(BJ)": 2.97, "CCSD(T)": 2.86}, {"member": "e⁻ + InH2(iPr) → InH(iPr) + H⁻", "ωB97M-V": 2.23, "PBE0-D3(BJ)": 2.24, "r²SCAN-D4": 2.14, "B2GP-PLYP-D3(BJ)": 2.34, "CCSD(T)": 2.25}, {"member": "e⁻ + SiH2(iPr) → SiH(iPr) + H⁻", "ωB97M-V": 1.96, "PBE0-D3(BJ)": 2.31, "r²SCAN-D4": 2.38, "B2GP-PLYP-D3(BJ)": 2.38, "CCSD(T)": 2.16}, {"member": "e⁻ + GeH2(iPr) → GeH(iPr) + H⁻", "ωB97M-V": 1.58, "PBE0-D3(BJ)": 1.83, "r²SCAN-D4": 1.88, "B2GP-PLYP-D3(BJ)": 1.85, "CCSD(T)": 1.69}, {"member": "e⁻ + SnH2(iPr) → SnH(iPr) + H⁻", "ωB97M-V": 1.28, "PBE0-D3(BJ)": 1.44, "r²SCAN-D4": 1.47, "B2GP-PLYP-D3(BJ)": 1.41, "CCSD(T)": 1.29}, {"member": "e⁻ + PH2(iPr) → PH(iPr) + H⁻", "ωB97M-V": 2.7, "PBE0-D3(BJ)": 2.72, "r²SCAN-D4": 2.62, "B2GP-PLYP-D3(BJ)": 2.83, "CCSD(T)": 2.72}, {"member": "e⁻ + AsH2(iPr) → AsH(iPr) + H⁻", "ωB97M-V": 2.31, "PBE0-D3(BJ)": 2.41, "r²SCAN-D4": 2.34, "B2GP-PLYP-D3(BJ)": 2.49, "CCSD(T)": 2.37}, {"member": "e⁻ + SbH2(iPr) → SbH(iPr) + H⁻", "ωB97M-V": 2.02, "PBE0-D3(BJ)": 2.13, "r²SCAN-D4": 2.05, "B2GP-PLYP-D3(BJ)": 2.2, "CCSD(T)": 2.07}], "agreement": {"margin": 0.05, "all methods": {"on_each_member's_sign": {"agree": 9, "disagree": 0}, "on_each_pair's_order": {"agree": 32, "disagree": 2, "too_close_to_tell": 2}}, "PBE0-D3(BJ) against ωB97M-V": {"on_each_member's_sign": {"agree": 9, "disagree": 0}, "on_each_pair's_order": {"agree": 33, "disagree": 2, "too_close_to_tell": 1}, "mean_difference": 0.0956, "mean_absolute_difference_as_percent_of_the_mean_size": 5.5, "mean_absolute_difference_in_changes_between_members_as_percent_of_their_mean_size": 19.9}, "r²SCAN-D4 against ωB97M-V": {"on_each_member's_sign": {"agree": 9, "disagree": 0}, "on_each_pair's_order": {"agree": 33, "disagree": 2, "too_close_to_tell": 1}, "mean_difference": 0.0544, "mean_absolute_difference_as_percent_of_the_mean_size": 7.0, "mean_absolute_difference_in_changes_between_members_as_percent_of_their_mean_size": 28.2}, "B2GP-PLYP-D3(BJ) against ωB97M-V": {"on_each_member's_sign": {"agree": 9, "disagree": 0}, "on_each_pair's_order": {"agree": 34, "disagree": 1, "too_close_to_tell": 1}, "mean_difference": 0.184, "mean_absolute_difference_as_percent_of_the_mean_size": 8.0, "mean_absolute_difference_in_changes_between_members_as_percent_of_their_mean_size": 12.2}, "CCSD(T) against ωB97M-V": {"on_each_member's_sign": {"agree": 9, "disagree": 0}, "on_each_pair's_order": {"agree": 35, "disagree": 1}, "mean_difference": 0.0522, "mean_absolute_difference_as_percent_of_the_mean_size": 2.3, "mean_absolute_difference_in_changes_between_members_as_percent_of_their_mean_size": 8.2}}}, {"quantity": "the threshold at 0 K of dissociative ionisation, in eV", "methods_and_checks": ["A threshold is the least energy that an electron has to bring for the parts at rest, with no barrier or resonance calculated, and a negative one means that the step gives out energy. Single points in PySCF, in a triple-zeta basis with diffuse functions (quadruple zeta for CCSD(T)), on ωB97X-D3(BJ) structures, with a shared spin–orbit shift and, unless the value is vertical, zero-point energy. A member may never have been made. Each ion has the lowest form that any start reached. Other isomers weren't searched for, and may lie lower. The check that follows covers only the members that are marked as within it. On 16 measured thresholds of dissociative ionisation (of halomethanes, three hydrides and three carbonyls), ωB97M-V is off by a mean of 0.25 eV (2.1%), which passes the limit of 3% that was set beforehand, as do its trends."], "members": [{"member": "e⁻ + BH2(iPr) → BH(iPr)⁺ (rearranged) + H + 2 e⁻", "note": "BH(iPr)⁺ has 1 new B–C contact at a bonding distance (1.75 Å). So this value isn't comparable with an intact ion's.", "ωB97M-V": 10.96, "PBE0-D3(BJ)": 10.88, "r²SCAN-D4": 10.87, "B2GP-PLYP-D3(BJ)": 10.98, "CCSD(T)": 11.12}, {"member": "e⁻ + AlH2(iPr) → AlH(iPr)⁺ + H + 2 e⁻", "ωB97M-V": 9.94, "PBE0-D3(BJ)": 9.85, "r²SCAN-D4": 9.98, "B2GP-PLYP-D3(BJ)": 9.87, "CCSD(T)": 10.03}, {"member": "e⁻ + InH2(iPr) → InH(iPr)⁺ + H + 2 e⁻", "ωB97M-V": 9.05, "PBE0-D3(BJ)": 8.87, "r²SCAN-D4": 8.96, "B2GP-PLYP-D3(BJ)": 8.86, "CCSD(T)": 9.04}, {"member": "e⁻ + SiH2(iPr) → SiH(iPr)⁺ + H + 2 e⁻", "ωB97M-V": 10.65, "PBE0-D3(BJ)": 10.62, "r²SCAN-D4": 10.7, "B2GP-PLYP-D3(BJ)": 10.69, "CCSD(T)": 10.85}, {"member": "e⁻ + GeH2(iPr) → GeH(iPr)⁺ + H + 2 e⁻", "ωB97M-V": 10.26, "PBE0-D3(BJ)": 10.22, "r²SCAN-D4": 10.33, "B2GP-PLYP-D3(BJ)": 10.25, "CCSD(T)": 10.47}, {"member": "e⁻ + SnH2(iPr) → SnH(iPr)⁺ + H + 2 e⁻", "ωB97M-V": 9.63, "PBE0-D3(BJ)": 9.49, "r²SCAN-D4": 9.55, "B2GP-PLYP-D3(BJ)": 9.5, "CCSD(T)": 9.72}, {"member": "e⁻ + PH2(iPr) → PH(iPr)⁺ (rearranged) + H + 2 e⁻", "note": "PH(iPr)⁺ has 1 new P–C contact at a bonding distance (2.09 Å). So this value isn't comparable with an intact ion's.", "ωB97M-V": 11.11, "PBE0-D3(BJ)": 11.03, "r²SCAN-D4": 11.11, "B2GP-PLYP-D3(BJ)": 11.14, "CCSD(T)": 11.26}, {"member": "e⁻ + AsH2(iPr) → AsH(iPr)⁺ (rearranged) + H + 2 e⁻", "note": "AsH(iPr)⁺ has 1 new As–C contact at a bonding distance (2.23 Å). So this value isn't comparable with an intact ion's.", "ωB97M-V": 10.8, "PBE0-D3(BJ)": 10.72, "r²SCAN-D4": 10.82, "B2GP-PLYP-D3(BJ)": 10.79, "CCSD(T)": 10.93}, {"member": "e⁻ + SbH2(iPr) → SbH(iPr)⁺ (rearranged) + H + 2 e⁻", "note": "SbH(iPr)⁺ has 1 new Sb–C contact at a bonding distance (2.47 Å). So this value isn't comparable with an intact ion's.", "ωB97M-V": 10.38, "PBE0-D3(BJ)": 10.29, "r²SCAN-D4": 10.37, "B2GP-PLYP-D3(BJ)": 10.31, "CCSD(T)": 10.43}], "agreement": {"margin": 0.05, "all methods": {"on_each_member's_sign": {"agree": 9, "disagree": 0}, "on_each_pair's_order": {"agree": 34, "disagree": 0, "too_close_to_tell": 2}}, "PBE0-D3(BJ) against ωB97M-V": {"on_each_member's_sign": {"agree": 9, "disagree": 0}, "on_each_pair's_order": {"agree": 36, "disagree": 0}, "mean_difference": -0.09, "mean_absolute_difference_as_percent_of_the_mean_size": 0.9, "mean_absolute_difference_in_changes_between_members_as_percent_of_their_mean_size": 6.5}, "r²SCAN-D4 against ωB97M-V": {"on_each_member's_sign": {"agree": 9, "disagree": 0}, "on_each_pair's_order": {"agree": 34, "disagree": 0, "too_close_to_tell": 2}, "mean_difference": -0.01, "mean_absolute_difference_as_percent_of_the_mean_size": 0.5, "mean_absolute_difference_in_changes_between_members_as_percent_of_their_mean_size": 9.3}, "B2GP-PLYP-D3(BJ) against ωB97M-V": {"on_each_member's_sign": {"agree": 9, "disagree": 0}, "on_each_pair's_order": {"agree": 36, "disagree": 0}, "mean_difference": -0.0433, "mean_absolute_difference_as_percent_of_the_mean_size": 0.6, "mean_absolute_difference_in_changes_between_members_as_percent_of_their_mean_size": 11.4}, "CCSD(T) against ωB97M-V": {"on_each_member's_sign": {"agree": 9, "disagree": 0}, "on_each_pair's_order": {"agree": 35, "disagree": 0, "too_close_to_tell": 1}, "mean_difference": 0.119, "mean_absolute_difference_as_percent_of_the_mean_size": 1.2, "mean_absolute_difference_in_changes_between_members_as_percent_of_their_mean_size": 10.7}}}, {"quantity": "the threshold at 0 K of dissociative attachment, with the electron on what remains, in eV", "methods_and_checks": ["A threshold is the least energy that an electron has to bring for the parts at rest, with no barrier or resonance calculated, and a negative one means that the step gives out energy. Single points in PySCF, in a triple-zeta basis with diffuse functions (quadruple zeta for CCSD(T)), on ωB97X-D3(BJ) structures, with a shared spin–orbit shift and, unless the value is vertical, zero-point energy. A member may never have been made. Each ion has the lowest form that any start reached. Other isomers weren't searched for, and may lie lower. Thresholds of attachment aren't checked against measurements."], "members": [{"member": "e⁻ + BH2(iPr) → BH(iPr)⁻ + H", "note": "The methods disagree on the spin of BH(iPr)⁻: the triplet is lower in PBE0-D3(BJ) and r²SCAN-D4, by up to 0.10 eV. The relaxed BH(iPr)⁻ is taken as the singlet in every method.", "ωB97M-V": 4.26, "PBE0-D3(BJ)": 4.23, "r²SCAN-D4": 4.08, "B2GP-PLYP-D3(BJ)": 4.31, "CCSD(T)": 4.19}, {"member": "e⁻ + AlH2(iPr) → AlH(iPr)⁻ + H", "ωB97M-V": 2.54, "PBE0-D3(BJ)": 2.41, "r²SCAN-D4": 2.49, "B2GP-PLYP-D3(BJ)": 2.55, "CCSD(T)": 2.46}, {"member": "e⁻ + InH2(iPr) → InH(iPr)⁻ + H", "ωB97M-V": 1.66, "PBE0-D3(BJ)": 1.57, "r²SCAN-D4": 1.56, "B2GP-PLYP-D3(BJ)": 1.55, "CCSD(T)": 1.57}, {"member": "e⁻ + SiH2(iPr) → SiH(iPr)⁻ + H", "ωB97M-V": 2.01, "PBE0-D3(BJ)": 1.99, "r²SCAN-D4": 2.02, "B2GP-PLYP-D3(BJ)": 2.07, "CCSD(T)": 2.0}, {"member": "e⁻ + GeH2(iPr) → GeH(iPr)⁻ + H", "ωB97M-V": 1.5, "PBE0-D3(BJ)": 1.45, "r²SCAN-D4": 1.46, "B2GP-PLYP-D3(BJ)": 1.5, "CCSD(T)": 1.5}, {"member": "e⁻ + SnH2(iPr) → SnH(iPr)⁻ + H", "ωB97M-V": 1.02, "PBE0-D3(BJ)": 0.93, "r²SCAN-D4": 0.93, "B2GP-PLYP-D3(BJ)": 0.92, "CCSD(T)": 0.94}, {"member": "e⁻ + PH2(iPr) → PH(iPr)⁻ + H", "ωB97M-V": 2.41, "PBE0-D3(BJ)": 2.38, "r²SCAN-D4": 2.37, "B2GP-PLYP-D3(BJ)": 2.4, "CCSD(T)": 2.37}, {"member": "e⁻ + AsH2(iPr) → AsH(iPr)⁻ + H", "ωB97M-V": 2.04, "PBE0-D3(BJ)": 2.03, "r²SCAN-D4": 2.04, "B2GP-PLYP-D3(BJ)": 2.02, "CCSD(T)": 2.01}, {"member": "e⁻ + SbH2(iPr) → SbH(iPr)⁻ + H", "ωB97M-V": 1.61, "PBE0-D3(BJ)": 1.58, "r²SCAN-D4": 1.6, "B2GP-PLYP-D3(BJ)": 1.58, "CCSD(T)": 1.57}], "agreement": {"margin": 0.05, "all methods": {"on_each_member's_sign": {"agree": 9, "disagree": 0}, "on_each_pair's_order": {"agree": 32, "disagree": 0, "too_close_to_tell": 4}}, "PBE0-D3(BJ) against ωB97M-V": {"on_each_member's_sign": {"agree": 9, "disagree": 0}, "on_each_pair's_order": {"agree": 33, "disagree": 0, "too_close_to_tell": 3}, "mean_difference": -0.0533, "mean_absolute_difference_as_percent_of_the_mean_size": 2.5, "mean_absolute_difference_in_changes_between_members_as_percent_of_their_mean_size": 4.6}, "r²SCAN-D4 against ωB97M-V": {"on_each_member's_sign": {"agree": 9, "disagree": 0}, "on_each_pair's_order": {"agree": 34, "disagree": 0, "too_close_to_tell": 2}, "mean_difference": -0.0556, "mean_absolute_difference_as_percent_of_the_mean_size": 2.7, "mean_absolute_difference_in_changes_between_members_as_percent_of_their_mean_size": 6.8}, "B2GP-PLYP-D3(BJ) against ωB97M-V": {"on_each_member's_sign": {"agree": 9, "disagree": 0}, "on_each_pair's_order": {"agree": 33, "disagree": 0, "too_close_to_tell": 3}, "mean_difference": -0.0167, "mean_absolute_difference_as_percent_of_the_mean_size": 2.0, "mean_absolute_difference_in_changes_between_members_as_percent_of_their_mean_size": 6.8}, "CCSD(T) against ωB97M-V": {"on_each_member's_sign": {"agree": 9, "disagree": 0}, "on_each_pair's_order": {"agree": 34, "disagree": 0, "too_close_to_tell": 2}, "mean_difference": -0.0489, "mean_absolute_difference_as_percent_of_the_mean_size": 2.3, "mean_absolute_difference_in_changes_between_members_as_percent_of_their_mean_size": 3.9}}}]}